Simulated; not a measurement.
{"material": "Sn(100) on Ta₂O₅(100) (B-type pentoxide structure)", "family": "metal films on oxides and halides", "design": {"metal": "Sn(100)", "substrate": "Ta2O5(100)"}, "interface": "Sn(100) on Ta₂O₅(100) (B-type pentoxide structure)", "metal_structure": "β-tin", "model": "A clean film on a clean face, at 0 K. It is strained to a common cell with at least six of its atoms to a layer, and never to a smaller one or a multiple of that, even where the two lattices match, so it usually meets the face at many different sites. The work of adhesion is the work to part them, or twice the metal's surface energy if that is less. The contact angle follows from it by the Young–Dupré equation.", "method": "r²SCAN+rVV10 with PAW at 450 eV, in the DFT code. The learned potential PET-MAD searched for the face's reconstruction and the film's placing, and DFT relaxed the lowest that it found, with the ceramic's lower half held and the film's outer layers rigid. There is no dipole correction. Each material's crystal and surface energy, and an insulator's band edges, were calculated once beforehand, and aren't among this design's timed runs.", "check_against_measurements": {"summary": "The work of adhesion was compared with published wetting, mostly read at second hand (Harding 1970, Ogino 1973, Li 1992, Gladkikh 2015, and others). Nearly all is of liquid drops, whose works were divided by 0.78, the median ratio of the liquids' measured tensions to the calculated surface energies. On 46 pairs, changes were 0.73 J/m² off, against 0.84 for predicting none, but changes of substrate alone were no better than predicting none, and Fe, Co and Ni on silica came out about 1 J/m² too low. So the least change is supported only for a change of metal. A single contact angle, fitted to all pairs, does better, at 0.60. Pairs that reacted in the laboratory were left out, though some are allowed here, such as Ti on MgO. The angle was not scored, and the height and the barrier are unchecked. Three pairs that were found later, on Y₂O₃ and BaTiO₃, were missed by 0.4 to 0.6 J/m², and leave those figures nearly as they are. Only 16 of the listed crystals were compared, so the rest are unchecked, as are films of Sb, Bi and compounds.", "properties": {"work of adhesion": {"bar": "missed, with an error in a change of 0.73 J/m² where at most 0.45 was allowed, and 73% of signs right where 80% were needed", "least_change_taken_as_resolved": "0.8 J/m²"}}, "failed": {"a work of adhesion's change between two substrates": "an error in a change of 0.68 J/m², against a bar of 0.45 and 0.60 for predicting no change"}}, "warnings": ["A barrier below about 1 eV may be no barrier at all, since r²SCAN's Fermi level stops near its own conduction edge, which lies up to 0.8 eV below HSE06's.", "There is no Hubbard U, and no spin unless the metal is a magnet, so electrons that pass to the oxide's cations are poorly described."], "work_of_adhesion_J_per_m2": 0.47, "work_to_part_J_per_m2": 0.47, "work_to_part_before_sides_relax_J_per_m2": 0.55, "work_to_part_by_PET_MAD_J_per_m2": 0.19, "contact_angle_degrees": 102, "metal_surface_energy_J_per_m2": 0.59, "ceramic_surface_energy_mean_of_both_faces_J_per_m2": 1.26, "first_layer_above_highest_ceramic_atom_angstrom": 2.57, "first_layer_to_nearest_ceramic_atom": {"Sn–O": {"least_angstrom": 2.69, "mean_angstrom": 3.01}, "Sn–Ta": {"least_angstrom": 3.38, "mean_angstrom": 3.77}}, "in_the_top_angstrom_of_a_cell_of_the_bare_face": "4 O and 2 Ta", "area_angstrom2": 53.4, "film_principal_strains": [0.0239, -0.0605], "angle_as_laid_between_film_shortest_in_plane_bond_and_face_shortest_repeat_degrees": 73.7, "k_mesh": [5, 3, 1], "electron_barrier_with_HSE06_edges_eV": 0.54, "ceramic_HSE06_gap_on_its_mesh_eV": 4.79, "barrier_range_over_the_middle_atoms_eV": 0.18, "barrier_definition": "The bulk's HSE06 conduction edge, lined up on the electrostatic potential at the slab's middle atoms, less the slab's r²SCAN+rVV10 Fermi level. The range is the span of those atoms' line-ups. That span is between single sites of a thin, relaxed slab, and isn't the mean's error. In 173 test designs the innermost atoms alone moved the mean by at most about 0.25 eV.", "bulk_HSE06_and_r2SCAN_edges_seconds_on_16_CPUs": 100, "crystals": ["Ta₂O₅ is indexed in C2/c, with a = 12.782 Å, b = 4.846 Å, c = 5.512 Å, β = 104.2°, as DFT relaxed it. It started from the Crystallography Open Database's entry 1528678, of Nb2O5, which PET-MAD relaxed first."], "structure_relaxed_by_PET_MAD": {"cell_angstrom": [[0.0, 5.512, 0.0], [-9.691, 0.0, 0.0], [0.0, 0.0, 34.048]], "elements": ["O", "O", "O", "O", "Ta", "Ta", "Ta", "Ta", "O", "O", "O", "O", "O", "O", "O", "O", "O", "O", "O", "O", "Ta", "Ta", "Ta", "Ta", "O", "O", "O", "O", "O", "O", "O", "O", "Ta", "Ta", "Ta", "Ta", "O", "O", "O", "O", "O", "O", "O", "O", "O", "O", "O", "O", "Ta", "Ta", "Ta", "Ta", "O", "O", "O", "O", "Sn", "Sn", "Sn", "Sn", "Sn", "Sn", "Sn", "Sn", "Sn", "Sn", "Sn", "Sn", "Sn", "Sn", "Sn", "Sn", "Sn", "Sn", "Sn", "Sn", "Sn", "Sn", "Sn", "Sn"], "positions_angstrom": [[-4.699, 0.429, 5.5], [-9.545, 0.429, 5.5], [-0.143, 3.185, 5.5], [-4.989, 3.185, 5.5], [-3.766, 4.433, 6.303], [-8.612, 4.433, 6.303], [-1.078, 1.677, 6.302], [-5.924, 1.677, 6.302], [-2.555, 2.927, 6.341], [-7.401, 2.927, 6.341], [-2.287, 0.17, 6.339], [-7.133, 0.17, 6.339], [-4.359, 4.53, 8.094], [-9.205, 4.53, 8.094], [-0.487, 1.773, 8.094], [-5.333, 1.773, 8.094], [-2.145, 3.645, 9.439], [-6.991, 3.645, 9.439], [-2.701, 0.889, 9.439], [-7.547, 0.889, 9.439], [-1.196, 2.117, 9.828], [-6.042, 2.117, 9.828], [-3.649, 4.873, 9.827], [-8.495, 4.873, 9.827], [-0.35, 0.32, 10.637], [-5.196, 0.32, 10.637], [-4.496, 3.076, 10.637], [-9.341, 3.076, 10.637], [-2.079, 1.998, 11.781], [-6.92, 2.002, 11.777], [-2.773, 4.759, 11.777], [-7.614, 4.756, 11.78], [-1.213, 0.186, 12.532], [-6.056, 0.188, 12.523], [-3.638, 2.945, 12.523], [-8.48, 2.943, 12.533], [-0.275, 4.181, 12.964], [-5.134, 4.179, 12.976], [-4.56, 1.424, 12.975], [-9.419, 1.427, 12.963], [-2.908, 3.343, 14.294], [-7.786, 3.277, 14.33], [-1.911, 0.515, 14.327], [-6.79, 0.588, 14.292], [-4.649, 5.05, 15.986], [-9.669, 4.73, 16.088], [-0.028, 1.973, 16.071], [-5.049, 2.294, 15.994], [-3.542, 3.423, 16.037], [-8.356, 3.372, 16.097], [-1.34, 0.616, 16.094], [-6.154, 0.666, 16.035], [-2.57, 1.929, 16.787], [-7.343, 1.911, 17.085], [-2.359, 4.669, 17.083], [-7.12, 4.684, 16.789], [-10.592, 7.378, 19.666], [-13.828, 7.371, 19.673], [-17.068, 7.378, 19.371], [-12.034, 4.62, 19.377], [-15.281, 4.614, 19.681], [-18.516, 4.621, 19.668], [-9.083, 4.607, 22.596], [-12.301, 4.625, 22.699], [-15.536, 4.629, 22.615], [-10.352, 7.362, 22.594], [-13.591, 7.384, 22.61], [-16.824, 7.379, 22.703], [-10.93, 7.376, 25.614], [-14.16, 7.376, 25.614], [-17.391, 7.376, 25.614], [-11.738, 4.62, 25.614], [-14.968, 4.62, 25.614], [-18.199, 4.62, 25.614], [-9.315, 4.62, 28.548], [-12.545, 4.62, 28.548], [-15.776, 4.62, 28.548], [-10.122, 7.376, 28.548], [-13.353, 7.376, 28.548], [-16.583, 7.376, 28.548]]}, "structure_relaxed_by_DFT": {"cell_angstrom": [[0.0, 5.512, 0.0], [-9.691, 0.0, 0.0], [0.0, 0.0, 34.048]], "elements": ["O", "O", "O", "O", "Ta", "Ta", "Ta", "Ta", "O", "O", "O", "O", "O", "O", "O", "O", "O", "O", "O", "O", "Ta", "Ta", "Ta", "Ta", "O", "O", "O", "O", "O", "O", "O", "O", "Ta", "Ta", "Ta", "Ta", "O", "O", "O", "O", "O", "O", "O", "O", "O", "O", "O", "O", "Ta", "Ta", "Ta", "Ta", "O", "O", "O", "O", "Sn", "Sn", "Sn", "Sn", "Sn", "Sn", "Sn", "Sn", "Sn", "Sn", "Sn", "Sn", "Sn", "Sn", "Sn", "Sn", "Sn", "Sn", "Sn", "Sn", "Sn", "Sn", "Sn", "Sn"], "positions_angstrom": [[-4.699, 0.429, 5.5], [-9.545, 0.429, 5.5], [-0.143, 3.185, 5.5], [-4.989, 3.185, 5.5], [-3.766, 4.433, 6.303], [-8.612, 4.433, 6.303], [-1.078, 1.677, 6.302], [-5.924, 1.677, 6.302], [-2.555, 2.927, 6.341], [-7.401, 2.927, 6.341], [-2.287, 0.17, 6.339], [-7.133, 0.17, 6.339], [-4.359, 4.53, 8.094], [-9.205, 4.53, 8.094], [-0.487, 1.773, 8.094], [-5.333, 1.773, 8.094], [-2.145, 3.645, 9.439], [-6.991, 3.645, 9.439], [-2.701, 0.889, 9.439], [-7.547, 0.889, 9.439], [-1.196, 2.117, 9.828], [-6.042, 2.117, 9.828], [-3.649, 4.873, 9.827], [-8.495, 4.873, 9.827], [-0.35, 0.32, 10.637], [-5.196, 0.32, 10.637], [-4.496, 3.076, 10.637], [-9.341, 3.076, 10.637], [-2.075, 2.019, 11.742], [-6.916, 2.027, 11.739], [-2.774, 4.784, 11.738], [-7.615, 4.776, 11.743], [-1.227, 0.23, 12.572], [-6.069, 0.224, 12.535], [-3.621, 2.98, 12.534], [-8.462, 2.987, 12.573], [-0.277, 4.21, 12.946], [-5.132, 4.207, 12.951], [-4.557, 1.451, 12.95], [-9.412, 1.454, 12.945], [-2.88, 3.394, 14.244], [-7.783, 3.348, 14.313], [-1.904, 0.595, 14.312], [-6.807, 0.636, 14.248], [-4.617, 5.157, 15.929], [-9.509, 5.051, 16.026], [-0.171, 2.293, 16.038], [-5.066, 2.401, 15.924], [-3.529, 3.55, 15.997], [-8.359, 3.528, 16.121], [-1.325, 0.77, 16.119], [-6.154, 0.794, 15.999], [-2.683, 1.977, 16.77], [-7.427, 1.946, 16.913], [-2.253, 4.701, 16.907], [-7.001, 4.733, 16.774], [-10.627, 7.0, 19.405], [-13.866, 6.973, 19.483], [-17.131, 6.995, 19.562], [-11.968, 4.24, 19.571], [-15.236, 4.216, 19.492], [-18.473, 4.244, 19.4], [-9.063, 4.308, 22.352], [-12.322, 4.329, 22.531], [-15.519, 4.332, 22.437], [-10.353, 7.064, 22.356], [-13.59, 7.088, 22.43], [-16.787, 7.086, 22.533], [-10.92, 7.09, 25.42], [-14.15, 7.09, 25.42], [-17.381, 7.09, 25.42], [-11.727, 4.334, 25.42], [-14.958, 4.334, 25.42], [-18.188, 4.334, 25.42], [-9.304, 4.334, 28.354], [-12.535, 4.334, 28.354], [-15.765, 4.334, 28.354], [-10.112, 7.09, 28.354], [-13.343, 7.09, 28.354], [-16.573, 7.09, 28.354]]}, "run_times": ["search of a film's placings with PET-MAD (80 atoms): 56 s on 16 vCPUs (AMD EPYC).", "r²SCAN+rVV10 relaxation of a slab, 5 runs (24 to 80 atoms): 28 to 356 s each on 16 vCPUs (AMD EPYC, Intel Xeon).", "r²SCAN+rVV10 levels of a slab (80 atoms): 41 s on 16 vCPUs (AMD EPYC)."]}